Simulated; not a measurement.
{"formula": "Ba3Ag2Sn7", "space_group": "Cmmm", "property": "relaxed structure and formation energy", "method": {"name": "r²SCAN", "program": "dft", "known_error": "On alloys and other crystals with few anions or none in our tests, it missed measured formation enthalpies by 0.05 eV per atom and volumes by 1.5% on average. Its competing phases and elements may have used any of our builds. Put on one zero, their energies agreed within 0.13 meV per atom in nine of ten, but about one magnetic run in fifty ended in another state."}, "notes": ["A learned potential took the relaxation's first steps, and DFT finished it. No distortion of lower symmetry was looked for, except any that an order of spins or orbitals brings, so the crystal may be unstable against one.", "The values with spin–orbit coupling rest on a further run, with no atom moved. All the others leave it out.", "The hull is built from a list of measured and predicted phases of these elements, in the same method. Most of those were relaxed by a learned potential and then loosely by DFT, which in a few left the potential's cell as it was.", "In our tests the cohesive energies of 22 transition metals missed by 0.4 eV per atom on average, and a compound carries its elements' errors in proportion.", "The states at the Fermi level are averaged over about 0.1 eV.", "A label such as Ba1 counts that element's sites, in the structure's order.", "The formation energy is relative to bcc Ba, fcc Ag and grey Sn.", "Our list of phases has no other structure of this formula, so none was compared.", "r²SCAN puts grey tin, the reference for Sn, about 0.1 eV per atom too far below white tin, the metal (against the real difference in Mehl et al., arXiv:2010.07168). So a metal's formation energy can be about 0.1 eV too high for each Sn atom, as our fit to measured intermetallics also finds, with a wide scatter. That changes its energy above the hull only where elemental Sn is a competing phase."], "values": {"formation_energy_eV_per_atom": -0.45, "energy_above_hull_meV_per_atom": 86, "cohesive_energy_eV_per_atom": 3.34, "band_gap_eV": 0.0, "states_at_fermi_level_per_eV_per_atom": 0.43, "unenhanced_sommerfeld_coefficient_mJ_per_K2_per_mol_of_atoms": 1.01, "density_g_per_cm3": 6.67, "volume_Å3_per_atom": 30.27, "magnetic_order": "none", "formation_energy_with_spin_orbit_eV_per_atom": -0.451, "band_gap_with_spin_orbit_eV": 0.0, "states_at_fermi_level_with_spin_orbit_per_eV_per_atom": 0.42, "dimensions_of_bonding": 3, "is_polar": false, "nearest_neighbours_Å": {"Ag–Sn": 2.76, "Ba–Sn": 3.48}, "neighbours": {"Ba1": "12 Sn (4 at 3.48, 4 at 3.49 and 4 at 3.54 Å)", "Ba2": "10 Sn (4 at 3.71, 4 at 3.80 and 2 at 3.84 Å) and 4 Ag at 3.79 Å", "Ag": "5 Sn (1 at 2.76, 2 at 2.82 and 2 at 2.88 Å) and 4 Ba at 3.79 Å", "Sn1": "4 Ba at 3.48 Å and 8 Sn (4 at 3.49 and 4 at 3.54 Å) [cuboctahedron]", "Sn2": "1 Ag at 2.76 Å, 2 Sn at 2.90 Å and 6 Ba (4 at 3.71 and 2 at 3.80 Å)", "Sn3 and Sn4": "2 Ag at 2.82 to 2.88 Å (119 to 120° apart), 6 Sn at 3.48 to 3.54 Å and 4 Ba at 3.49 to 3.84 Å [distorted cuboctahedron]"}, "lowest_mixture_of_other_formulas": [{"formula": "Ba3Ag4Sn8", "space_group": "C2/m", "share_of_atoms": 0.625, "formation_energy_eV_per_atom": -0.44, "structure_is_by_analogy": true}, {"formula": "BaSn2", "space_group": "P-3m1", "share_of_atoms": 0.375, "formation_energy_eV_per_atom": -0.696, "structure_is_from": "the Materials Project"}], "energy_above_that_mixture_meV_per_atom": 86}, "structure": {"cell": {"a": 4.853, "b": 29.986, "c": 4.993}, "sites": [["Ba", "2a", 0, 0, 0], ["Ba", "4j", 0, 0.319, 0.5], ["Ag", "4i", 0, 0.1314, 0], ["Sn", "2c", 0.5, 0, 0.5], ["Sn", "4i", 0, 0.2234, 0], ["Sn", "4i", 0, 0.4162, 0], ["Sn", "4j", 0, 0.0835, 0.5]], "relaxed_in": "r²SCAN", "before_relaxation": {"source": "a calculated one from the Alexandria database", "space_group": "Cmmm", "cell": {"a": 4.876, "b": 30.301, "c": 5.008}, "sites": [["Ba", "2a", 0, 0, 0], ["Ba", "4j", 0, 0.3194, 0.5], ["Ag", "4i", 0, 0.1323, 0], ["Sn", "2c", 0.5, 0, 0.5], ["Sn", "4i", 0, 0.2238, 0], ["Sn", "4i", 0, 0.4163, 0], ["Sn", "4j", 0, 0.0835, 0.5]]}}, "notes_on_the_results": {"notes": ["No moments survive from a start with parallel spins."]}, "run_times": {"relaxation_and_ground_state": ["The learned potential PET-MAD, first guess at the structure, which DFT may not use (12 atoms): 13 s on 4 vCPUs (Intel Xeon).", "r²SCAN single point, 3 runs (12 atoms): from 20 s (100 k-points, light settings) to 33 s (30 k-points, spin-polarised) on 4 vCPUs (Intel Xeon), summing to 81 s.", "r²SCAN single point (12 atoms, 240 k-points): 11 s on 16 vCPUs (Intel Xeon).", "r²SCAN relaxation (12 atoms, 120 k-points, 5 steps): 11 s on 16 vCPUs (AMD EPYC).", "r²SCAN single point with band energies (12 atoms, 120 k-points, bands at 150 k-points): 36 s on 16 vCPUs (Intel Xeon).", "r²SCAN single point with density of states (12 atoms, 72 k-points, 576-point k-mesh for the density of states): 22 s on 16 vCPUs (Intel Xeon).", "r²SCAN+SOC single point with density of states (12 atoms, 72 k-points, 576-point k-mesh for the density of states): 62 s on 16 vCPUs (Intel Xeon).", "Together these used 44 vCPU-minutes."]}}